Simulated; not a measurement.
{"formula": "SrCaB12", "space_group": "Fm-3m", "property": "Bader charges", "method": {"name": "r²SCAN, with Bader's analysis of the density", "program": "our DFT code", "known_error": "In our tests on over 100 crystals, our DFT code's and VASP's mean charges of an element differed by 0.01 e in the median, and by about 0.3 e at most, in perchlorates, where our DFT code's match a calculation with all the electrons."}, "notes": ["A Bader charge is not an oxidation state: in a salt it's usually smaller, and in an alloy it also counts how the atoms share the space.", "Our own script averages the atoms' charges, and gives any maximum of the density on a bond between two like atoms of a non-metal or metalloid to those atoms.", "Electrons between the atoms, as in an electride, count as an atom's unless the density has a maximum there."], "caution": "The crystal's structure or ground state is in some doubt; see the notes after the results.", "values": {"mean_charges_e": {"Sr": 1.55, "Ca": 1.58, "B": -0.26}, "mean_basin_volumes_Å3": {"Sr": 16.5, "Ca": 13.3, "B": 9.5}}, "structure": {"cell": {"a": 8.327}, "sites": [["Sr", "4a", 0, 0, 0], ["Ca", "4b", 0.5, 0.5, 0.5], ["B", "48g", 0.1013, 0.25, 0.25]], "relaxed_in": "r²SCAN", "starting_structure": "a calculated one from the Alexandria database"}, "ground_state": {"method": "r²SCAN", "program": "our DFT code", "energy_above_hull_meV_per_atom": 1, "magnetic_order": "none"}, "notes_on_the_results": {"notes": ["The remaining notes are on the crystal's structure and ground state.", "The ground state's bands, in r²SCAN, touch or overlap only slightly, and that functional can close a real gap."]}, "run_times": {"this_property": ["Our DFT code, r²SCAN single point with Bader charges (14 atoms, 9×9×9 k-mesh): 16 s on 4 vCPUs (AMD EPYC)."]}}